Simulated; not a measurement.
{"subject": "A step of wet etching: the Si–N bond of SiH(OH)₂–NHSiH₃, attacked in water by HF with H₃O⁺, with 3 further water molecules", "context": "The cluster is a free molecule that stands for one site of silicon nitride, with no lattice to hold it. The etchant is met in acidified HF. Clusters and etchants are crossed systematically, so this needn't be a workable etch, and one step's rate isn't a film's etch rate.", "cluster_smiles": "O[SiH:1](O)[NH:2][SiH3]", "etchant_smiles": "[FH:3].[OH3+]", "numbered_atoms": "1 is the centre, 2 leaves it, and 3 or an atom like it attacks. Protons on N, O, S and halogens are free to move, so the names are of the starting forms.", "total_charge": 1, "method": {"search": "A learned potential (OrbMol-v2), with a correction for the solvent that we fitted to DFT, searched at random for the complexes, intermediates and saddles, with protons passing directly or by way of the other molecules. It kept only paths on which the named etchant breaks the named bond, though a water may bind the centre too, and which leave the cluster's other bonds whole. So an attack by another of the molecules, on another bond or on a capping group may be faster. Most of that search ran on a quicker network that we taught to copy the potential, which then refined the lowest. All structures are closed shells, so no path by way of radicals, or of the solid's own electrons and holes, was searched.", "structures_and_vibrations": "B3LYP-D4 in PySCF, in a C-PCM continuum of water with SMD's radii (but at least 2 Å for metals), then converged the lowest candidates, followed each saddle downhill to both its ends by relaxations in short steps, and gave the vibrations, by differences of its forces. Its basis is def2-SVP on H to F, and def2-TZVP on heavier atoms without the main groups' f functions, with diffuse functions on N, chalcogens and halogens. Every structure, vibration and energy here is from DFT or beyond. ", "energies": "Final energies are single points by PySCF, in the def2-TZVPD basis with density fitting, in SMD's continuum of water at 25 °C, with SMD18's radii for Br and I and at least 2 Å for each metal. Elements past Kr have def2's scalar-relativistic core potentials, and there is no other relativity, no spin–orbit coupling and no counterpoise correction. The second continuum is C-PCM, with 1.2 times the van der Waals radii (1.32 Å for H, and at least 2.4 Å for metals) and no surface tensions. The values in a vacuum are on the same structures. There most ions with two or more negative charges don't bind their last electrons, which only the basis holds in. CCSD(T) is a composite estimate of its basis limit in a vacuum, with ωB97M-V's solvation energy added: Hartree–Fock in quadruple zeta, MP2's correlation extrapolated from triple and quadruple zeta (both by PySCF), and Psi4's DLPNO-CCSD(T) less its local MP2 in triple zeta, with its normal cut-offs, but for a tight one on pairs and looser ones on triples. The bases are jun-cc-pV(n+d)Z for H, B to F and Al to Cl, cc-pwCVnZ for the d block, and aug-cc-pwCVnZ less its highest diffuse shell for the heavier p block, with core potentials from Cu on. The d block's outer cores and the heavier p block's d shells are correlated, and other cores are frozen. On 14 small reactions of ours, the local approximation was 0.014 eV (0.6% of their mean size) from canonical CCSD(T) on average, and at most 0.04 eV (3%), and bound every complex a little too weakly.", "charges_and_bond_orders": "Charges, Wiberg's bond orders (both in intrinsic atomic orbitals) and frontier levels are ωB97M-V's in SMD. Atoms are numbered by their lines in that point's own structure, and angles are in degrees.", "free_energies": "A free energy adds to each method's energy the zero-point and thermal terms of a rigid rotor and harmonic oscillator, with Grimme's free-rotor entropy for soft modes, at 1 mol/L. Each state is the lowest arrangement that was found for it, with no symmetry number or entropy of conformers, so values are for one bond. Changes of conformer and of hydrogen bonds, the moves of protons away from an intermediate's centre or within the reactants' and products' complexes, and a metal's uptake of water are all taken to be fast.", "barriers_and_rates": "The barrier is the largest rise in free energy along the path, from the separate reactants, their complex, or any intermediate that is reached before that rise's top. B3LYP-D4, with estimated thermal terms, judges which minima off the path are so reached. But where such a minimum seemed deep enough to raise the barrier, and its way in lay within about 30 kJ/mol of that top, ωB97M-V at 25 °C settles it for all methods. Every method's barrier is along the path that is lowest by ωB97M-V, which needn't be its own lowest. Rates are Eyring's, with no tunnelling or recrossing. The continuum is that of pure water at 25 °C at every temperature, which is a rough stand-in for a hot or concentrated bath, and its own entropy is counted in the energy. Bringing molecules together costs a gas's entropy here, so a barrier from the separate reactants probably grows too fast with temperature, by roughly 15 kJ/mol in 100 K, and these rates give no reliable activation energy."}, "known_errors": "These calculations missed their check against measurements, in every method. On 31 measured rates of molecules in water, ωB97M-V's barriers are 13 kJ/mol (17%) off on average, which is over a hundredfold in rate. It orders 49 of 53 clearly different pairs of molecules' rates rightly, but its differences are about as far off as the measured ones are large. Against 19 etch rates of Si, Ge and their compounds, each taken as one site's barrier, it's 27 kJ/mol (30%) off, and orders only 16 of 21 clear pairs rightly, so it doesn't predict selectivities. Its 22 activation energies are 30 kJ/mol (51%) too low on average. No molecule tested an oxidation, fluoride's attack on Si, or any bond of Si or Ge but Si–O, and nothing tested HfO₂, ZrO₂, a low-k film or any III–V compound but AlN. For Si–N bonds, ωB97M-V's barriers are 38 kJ/mol (40%) too low on average against six etch rates of silicon nitride, and they wrongly make it faster than silica in dilute HF. In our own tests, three new searches in place of the one, with an earlier and less thorough way of following them up, moved 102 barriers by 4 kJ/mol (6%) on average, 13 of them by over 10, and by at most 26. Converging and vibrating the structures again in a triple-zeta basis on every atom moved 21 smaller cases' barriers by 1.2 kJ/mol (1.4%) on average, and by at most 4. The forces leave out the grid's response. Adding it, on a finer grid, moved 34 structures' free energies by 0.3 kJ/mol on average (0.4% of a typical barrier), and by at most 3.", "separate_reactants": {"about": "The zero of every level is the cluster alone at 1 mol/L, and the etchant together with its waters at 1 mol/L, each in the continuum. That leaves out the coming together of HF and H₃O⁺ from a dilute bath, whose free energy is +21 kJ/mol by ωB97M-V at 1 mol/L, from three waters round each.", "cluster": {"centre": "Si2", "centre's_charge": 1.65, "centre's_neighbours": [{"atoms": "Si2–N4", "group": "NH(Si), which leaves", "length_ang": 1.708, "bond_order": 0.79, "charge": -1.21, "hydrogen_bonds_accepted": 0}, {"atoms": "Si2–O1", "group": "OH", "length_ang": 1.649, "bond_order": 0.76, "charge": -0.91, "hydrogen_bonds_accepted": 0, "angle_from_the_leaving_atom": 112}, {"atoms": "Si2–O3", "group": "OH", "length_ang": 1.65, "bond_order": 0.73, "charge": -0.92, "hydrogen_bonds_accepted": 0, "angle_from_the_leaving_atom": 103}, {"atoms": "Si2–H7", "group": "H", "length_ang": 1.475, "bond_order": 0.84, "charge": -0.22, "angle_from_the_leaving_atom": 116}], "highest_filled_eV": -9.888, "lowest_empty_eV": 0.871}, "etchant_with_its_waters": {"molecules": "HF + H₃O⁺ + 3 H₂O", "highest_filled_eV": -12.274, "imaginary_modes_counted_as_real_per_cm": ["30i"]}}, "mechanism": "associative: the centre takes a new group, and the bond breaks afterwards", "lowest_path_found": [{"point": "the reactants' complex", "molecules": "Si₂H₈NO₂⁺ + HF + 4 H₂O", "free_energy_at_25_C_kJ_per_mol": {"ωB97M-V": 14.8, "PBE0-D3(BJ)": 9.9, "r²SCAN-D4": 12.4, "LC-ωPBE-D3(BJ)": 14.8, "CCSD(T)": 14.6, "ωB97M-V in C-PCM": 7.9}, "energy_without_thermal_terms_by_ωB97M-V_kJ_per_mol": -54.3, "centre": "Si2", "centre's_charge": 1.64, "centre's_neighbours": [{"atoms": "Si2–N4", "group": "NH₂(Si), which leaves", "length_ang": 1.853, "bond_order": 0.54, "charge": -0.97, "hydrogen_bonds_accepted": 0}, {"atoms": "Si2–O1", "group": "OH", "length_ang": 1.615, "bond_order": 0.82, "charge": -0.92, "hydrogen_bonds_accepted": 0, "angle_from_the_leaving_atom": 105}, {"atoms": "Si2–O3", "group": "OH", "length_ang": 1.609, "bond_order": 0.86, "charge": -0.92, "hydrogen_bonds_accepted": 0, "angle_from_the_leaving_atom": 107}, {"atoms": "Si2–H12", "group": "H", "length_ang": 1.464, "bond_order": 0.89, "charge": -0.17, "angle_from_the_leaving_atom": 106}]}, {"point": "saddle 1", "what": "Between the two ends of its descents, Si2–F6 forms and H18 moves from F6 to O8.", "unstable_mode_per_cm": "157i", "that_mode_mostly_changes": ["Si2–F6", "O8–H18", "F6–H18"], "free_energy_at_25_C_kJ_per_mol": {"ωB97M-V": 24.5, "PBE0-D3(BJ)": 28.5, "r²SCAN-D4": 26.8, "LC-ωPBE-D3(BJ)": 29.8, "CCSD(T)": 27.8, "ωB97M-V in C-PCM": 17.7}, "energy_without_thermal_terms_by_ωB97M-V_kJ_per_mol": -47.5, "centre": "Si2", "centre's_charge": 1.63, "centre's_neighbours": [{"atoms": "Si2–N4", "group": "NH₂(Si), which leaves", "length_ang": 1.893, "bond_order": 0.49, "charge": -0.95, "hydrogen_bonds_accepted": 0}, {"atoms": "Si2–O1", "group": "OH", "length_ang": 1.621, "bond_order": 0.8, "charge": -0.92, "hydrogen_bonds_accepted": 0, "angle_from_the_leaving_atom": 96}, {"atoms": "Si2–O3", "group": "OH", "length_ang": 1.619, "bond_order": 0.81, "charge": -0.92, "hydrogen_bonds_accepted": 0, "angle_from_the_leaving_atom": 98}, {"atoms": "Si2–F6", "group": "FH", "length_ang": 2.369, "bond_order": 0.16, "charge": -0.57, "hydrogen_bonds_accepted": 0, "angle_from_the_leaving_atom": 173}, {"atoms": "Si2–H12", "group": "H", "length_ang": 1.461, "bond_order": 0.86, "charge": -0.19, "angle_from_the_leaving_atom": 98}], "other_changing_bonds": [{"atoms": "F6–H18", "length_ang": 1.097, "bond_order": 0.45}, {"atoms": "O8–H18", "length_ang": 1.261, "bond_order": 0.37}]}, {"point": "intermediate 1", "what": "an adduct", "molecules": "Si₂H₈NO₂F + H₃O⁺ + 3 H₂O", "free_energy_at_25_C_kJ_per_mol": {"ωB97M-V": -29.1, "PBE0-D3(BJ)": -25.4, "r²SCAN-D4": -27.0, "LC-ωPBE-D3(BJ)": -28.0, "CCSD(T)": -28.2, "ωB97M-V in C-PCM": -28.2}, "energy_without_thermal_terms_by_ωB97M-V_kJ_per_mol": -109.2, "centre": "Si2", "centre's_charge": 1.67, "centre's_neighbours": [{"atoms": "Si2–N4", "group": "NH₂(Si), which leaves", "length_ang": 2.013, "bond_order": 0.4, "charge": -0.94, "hydrogen_bonds_accepted": 0}, {"atoms": "Si2–O1", "group": "OH", "length_ang": 1.679, "bond_order": 0.68, "charge": -0.87, "hydrogen_bonds_accepted": 1, "angle_from_the_leaving_atom": 86}, {"atoms": "Si2–O3", "group": "OH", "length_ang": 1.677, "bond_order": 0.7, "charge": -0.88, "hydrogen_bonds_accepted": 1, "angle_from_the_leaving_atom": 87}, {"atoms": "Si2–F6", "group": "F", "length_ang": 1.702, "bond_order": 0.52, "charge": -0.65, "hydrogen_bonds_accepted": 0, "angle_from_the_leaving_atom": 180}, {"atoms": "Si2–H12", "group": "H", "length_ang": 1.475, "bond_order": 0.82, "charge": -0.24, "angle_from_the_leaving_atom": 87}]}, {"point": "saddle 2", "what": "Between the two ends of its descents, Si2–N4 breaks.", "unstable_mode_per_cm": "68i", "that_mode_mostly_changes": ["Si2–N4"], "free_energy_at_25_C_kJ_per_mol": {"ωB97M-V": -21.2, "PBE0-D3(BJ)": -15.5, "r²SCAN-D4": -19.8, "LC-ωPBE-D3(BJ)": -13.4, "CCSD(T)": -21.7, "ωB97M-V in C-PCM": -22.6}, "energy_without_thermal_terms_by_ωB97M-V_kJ_per_mol": -89.5, "centre": "Si2", "centre's_charge": 1.73, "centre's_neighbours": [{"atoms": "Si2–N4", "group": "NH₂(Si), which leaves", "length_ang": 3.137, "bond_order": 0.05, "charge": -1.02, "hydrogen_bonds_accepted": 0}, {"atoms": "Si2–O1", "group": "OH", "length_ang": 1.644, "bond_order": 0.73, "charge": -0.88, "hydrogen_bonds_accepted": 1, "angle_from_the_leaving_atom": 70}, {"atoms": "Si2–O3", "group": "OH", "length_ang": 1.628, "bond_order": 0.77, "charge": -0.9, "hydrogen_bonds_accepted": 1, "angle_from_the_leaving_atom": 82}, {"atoms": "Si2–F6", "group": "F", "length_ang": 1.618, "bond_order": 0.62, "charge": -0.59, "hydrogen_bonds_accepted": 0, "angle_from_the_leaving_atom": 170}, {"atoms": "Si2–H12", "group": "H", "length_ang": 1.461, "bond_order": 0.85, "charge": -0.2, "angle_from_the_leaving_atom": 71}]}, {"point": "the products' complex", "molecules": "SiH₃O₂F + SiH₆N⁺ + 4 H₂O", "free_energy_at_25_C_kJ_per_mol": {"ωB97M-V": -67.0, "PBE0-D3(BJ)": -64.6, "r²SCAN-D4": -63.9, "LC-ωPBE-D3(BJ)": -60.6, "CCSD(T)": -72.3, "ωB97M-V in C-PCM": -79.0}, "energy_without_thermal_terms_by_ωB97M-V_kJ_per_mol": -141.2, "centre": "Si2", "centre's_charge": 1.73, "centre's_neighbours": [{"atoms": "Si2–N4", "group": "NH₃(Si), which leaves", "length_ang": 3.972, "bond_order": 0, "charge": -0.79, "hydrogen_bonds_accepted": 0}, {"atoms": "Si2–O1", "group": "OH", "length_ang": 1.621, "bond_order": 0.81, "charge": -0.93, "hydrogen_bonds_accepted": 0}, {"atoms": "Si2–O3", "group": "OH", "length_ang": 1.63, "bond_order": 0.78, "charge": -0.92, "hydrogen_bonds_accepted": 1}, {"atoms": "Si2–F6", "group": "F", "length_ang": 1.623, "bond_order": 0.61, "charge": -0.59, "hydrogen_bonds_accepted": 0}, {"atoms": "Si2–H12", "group": "H", "length_ang": 1.463, "bond_order": 0.87, "charge": -0.2}]}], "barrier": {"at_25_C_kJ_per_mol": {"ωB97M-V": 24.5, "PBE0-D3(BJ)": 28.5, "r²SCAN-D4": 26.8, "LC-ωPBE-D3(BJ)": 29.8, "CCSD(T)": 27.8, "ωB97M-V in C-PCM": 17.7}, "range_over_the_methods_kJ_per_mol": 12.1, "that_range_as_percent_of_ωB97M-V's_barrier": 49, "by_ωB97M-V_it_runs": "from the separate reactants to saddle 1", "its_parts_by_ωB97M-V_kJ_per_mol": {"energy_in_a_vacuum": -94.0, "the_continuum": 46.5, "zero_point_energy": 17.0, "thermal_enthalpy": -1.5, "minus_T_times_entropy": 56.5}, "the_same_rise_by_the_structures'_B3LYP-D4_kJ_per_mol": 25.9}, "rates": [{"celsius": 25, "barrier_by_ωB97M-V_kJ_per_mol": 24.5, "log10_of_the_rate_per_second_with_1_mol_per_L_of_etchant_with_its_parts_together": {"ωB97M-V": 8.5, "PBE0-D3(BJ)": 7.8, "r²SCAN-D4": 8.1, "LC-ωPBE-D3(BJ)": 7.6, "CCSD(T)": 7.9, "ωB97M-V in C-PCM": 9.7}}, {"celsius": 80, "barrier_by_ωB97M-V_kJ_per_mol": 35.0, "log10_of_the_rate_per_second_with_1_mol_per_L_of_etchant_with_its_parts_together": {"ωB97M-V": 7.7, "PBE0-D3(BJ)": 7.1, "r²SCAN-D4": 7.3, "LC-ωPBE-D3(BJ)": 6.9, "CCSD(T)": 7.2, "ωB97M-V in C-PCM": 8.7}}], "net_reaction": {"about": "That bond's reaction with the neutral reagent, between separate molecules in the continuum with no explicit water, each at 1 mol/L but for water, which is pure. Against eight measured equilibria, ωB97M-V's net reactions are 28 kJ/mol (109%) too favourable for the four in which HF replaces a borate's OH, and 6 (47%) off on average for the rest. Against the NBS tables (Wagman et al., J. Phys. Chem. Ref. Data 11, Suppl. 2, 1982), ωB97M-V in SMD hydrates a lone HF 14 kJ/mol (43%) too weakly, and a water 4 kJ/mol (16%) too strongly, which by itself makes the side with HF too high.", "smiles": "F + O[SiH](O)N[SiH3] >> N[SiH3] + O[SiH](O)F", "free_energy_at_25_C_kJ_per_mol": {"ωB97M-V": -73.5, "PBE0-D3(BJ)": -69.2, "r²SCAN-D4": -76.9, "LC-ωPBE-D3(BJ)": -69.1, "CCSD(T)": -72.3, "ωB97M-V in C-PCM": -74.9}, "energy_without_thermal_terms_by_ωB97M-V_kJ_per_mol": -65.8}, "other_saddles_or_held_points": {"about": "These are the structures' own B3LYP-D4 energies, with no thermal terms, above the reactants' complex. None is on the paths above.", "list": [{"between": ["intermediate 1", "an adduct"], "is_a_saddle": true, "energy_kJ_per_mol": -4.1, "changing_bonds_ang": ["O–H 1.18", "O–H 1.23"]}, {"between": ["the products' complex", "an adduct"], "is_a_saddle": true, "energy_kJ_per_mol": -0.3, "changing_bonds_ang": ["Si–N 2.50", "O–H 1.49", "O–H 1.04"]}, {"between": ["the reactants' complex", "an adduct"], "is_a_saddle": true, "energy_kJ_per_mol": 39.7, "changing_bonds_ang": ["Si–F 2.17", "F–H 1.14", "O–H 1.22"]}]}, "starts_in_the_search": 9417, "series": ["Si(OH)₂R–NHSiH₃, in which what changes is the group R on the centre", "SiH(OH)₂–NHSiH₃ with each etchant"], "structures_ang": {"the separate cluster": ["O 0.982 -0.563 -2.240", "Si -0.048 -0.750 -0.965", "O -1.412 0.172 -1.075", "N 0.648 -0.229 0.505", "Si -0.038 0.747 1.766", "H 1.426 0.293 -2.352", "H -0.391 -2.183 -1.034", "H -2.083 -0.057 -1.736", "H 1.610 -0.528 0.670", "H -1.376 0.244 2.165", "H -0.198 2.170 1.367", "H 0.881 0.684 2.928"], "the reactants' complex": ["O 0.260 2.066 -0.348", "Si -1.134 1.888 0.447", "O -1.092 1.308 1.947", "N -2.096 0.671 -0.568", "Si -2.021 0.862 -2.397", "F -1.109 -1.906 -0.115", "O 0.835 -1.893 -1.446", "O 2.129 0.178 -0.426", "O -0.170 -1.090 2.367", "O 2.582 -0.671 2.109", "H 0.974 1.366 -0.377", "H -1.894 3.138 0.391", "H -0.722 0.386 2.153", "H -1.775 -0.300 -0.334", "H -3.134 0.058 -2.934", "H -0.700 0.351 -2.796", "H -2.184 2.304 -2.659", "H -0.200 -1.935 -0.736", "H -3.080 0.689 -0.258", "H 1.361 -2.700 -1.321", "H 1.394 -1.131 -1.107", "H 2.948 0.455 -0.867", "H 2.386 -0.093 0.493", "H -0.461 -1.534 1.545", "H 0.809 -1.024 2.297", "H 3.182 -1.429 2.197", "H 2.910 -0.013 2.743"], "saddle 1": ["O -1.361 -0.457 -0.849", "Si -0.440 -1.761 -0.570", "O 0.966 -1.599 0.216", "N -1.467 -2.416 0.879", "Si -2.024 -1.150 2.083", "F 0.746 -1.160 -2.530", "O -0.492 2.044 -1.333", "O 1.737 0.973 -2.367", "O 2.449 0.640 0.200", "O 0.560 2.368 1.184", "H -1.031 0.439 -1.119", "H -0.574 -2.910 -1.462", "H 1.543 -0.791 0.172", "H -2.291 -2.915 0.512", "H -0.936 -0.165 2.211", "H -3.264 -0.574 1.538", "H -2.261 -1.869 3.351", "H 1.228 -0.175 -2.489", "H -1.118 2.719 -1.635", "H -0.201 2.309 -0.426", "H -0.922 -3.147 1.360", "H 0.946 1.535 -2.157", "H 2.206 0.918 -1.492", "H 3.305 0.637 0.654", "H 1.883 1.308 0.660", "H 0.016 1.955 1.875", "H 0.799 3.241 1.535"], "intermediate 1": ["O 1.624 -1.380 0.743", "Si 0.412 -1.309 1.903", "O -1.153 -1.718 1.460", "N 0.013 0.519 1.163", "Si 1.410 1.656 1.047", "F 0.760 -2.855 2.525", "O 1.297 -1.094 -1.956", "O -0.637 2.517 -1.470", "O -0.927 0.087 -2.339", "O -2.575 -1.054 -0.763", "H 2.200 -2.157 0.816", "H 0.664 -0.650 3.198", "H -1.410 -2.623 1.698", "H -0.433 0.435 0.241", "H 2.342 1.309 2.140", "H 0.910 3.034 1.230", "H 2.034 1.476 -0.275", "H 1.443 -1.170 -0.980", "H -3.303 -0.469 -0.500", "H -0.719 0.915 1.765", "H 2.040 -0.566 -2.288", "H -0.824 1.052 -2.037", "H -1.458 3.034 -1.515", "H -0.016 -0.381 -2.192", "H -1.610 -0.363 -1.707", "H -2.093 -1.275 0.074", "H 0.008 3.029 -1.983"], "saddle 2": ["O 0.270 -1.497 1.252", "Si -0.295 -1.723 -0.275", "O -0.538 -0.341 -1.102", "N 2.693 -0.772 -0.389", "Si 2.870 -0.374 -2.075", "F -1.748 -2.377 0.005", "O -1.728 1.890 1.352", "O -2.942 0.892 -0.775", "O 0.488 2.031 0.081", "O -1.303 -0.008 2.990", "H 1.179 -1.144 1.266", "H 0.482 -2.683 -1.055", "H -1.433 0.087 -1.067", "H 2.996 -0.041 0.260", "H 2.225 0.940 -2.304", "H 2.196 -1.424 -2.875", "H 4.283 -0.284 -2.538", "H -3.208 1.549 -1.440", "H -1.614 1.122 2.041", "H -0.803 2.017 0.914", "H 3.133 -1.649 -0.100", "H -3.707 0.304 -0.667", "H -2.307 1.538 0.608", "H 1.282 1.886 0.620", "H 0.361 1.199 -0.423", "H -2.092 -0.517 3.235", "H -0.743 -0.623 2.461"], "the products' complex": ["O -0.929 2.362 -1.026", "Si -1.588 1.338 -2.095", "O -1.412 -0.230 -1.686", "N 1.207 -1.335 -1.190", "Si 2.398 0.056 -1.211", "F -3.177 1.650 -2.198", "O 1.245 0.395 2.677", "O 0.571 -1.927 1.466", "O -1.877 -0.948 0.819", "O -1.018 1.555 1.539", "H 0.500 0.923 2.305", "H -1.021 1.563 -3.425", "H 1.508 -2.135 -1.763", "H 1.043 -1.688 -0.212", "H 2.444 0.524 -2.609", "H 3.680 -0.506 -0.747", "H 1.837 1.057 -0.291", "H -0.952 2.141 -0.053", "H 0.904 -1.146 1.984", "H 2.047 0.794 2.307", "H -1.677 -0.540 -0.769", "H 0.270 -1.039 -1.537", "H 0.807 -2.720 1.970", "H -2.660 -1.449 1.092", "H -1.085 -1.464 1.114", "H -1.479 0.690 1.416", "H -1.587 2.080 2.124"]}, "run_times": ["search by a learned potential (OrbMol-v2) plus a model of solvation (27 atoms): 530 s on 32 vCPUs (AMD EPYC).", "convergence of saddles, with the descents to their ends, by B3LYP-D4 in C-PCM water, in PySCF, 5 runs (27 atoms): 488 to 855 s each on 8 vCPUs (AMD EPYC, Intel Xeon).", "relaxation of the lowest candidates by B3LYP-D4 in C-PCM water, in PySCF, 4 runs (27 atoms): 288 to 393 s each on 8 vCPUs (AMD EPYC, Intel Xeon).", "vibrations by B3LYP-D4 in C-PCM water, in PySCF, 6 runs (27 atoms): 750 to 958 s each on 16 vCPUs (AMD EPYC, Intel Xeon).", "def2-TZVPD single points in PySCF, in four functionals in SMD water, and in ωB97M-V also in C-PCM and a vacuum, 14 runs (2 to 27 atoms): 11 to 1,066 s each on 4 vCPUs (AMD EPYC, Intel Xeon).", "search by a learned potential (OrbMol-v2) plus a model of solvation, 3 runs (12 to 15 atoms): 86 to 392 s each on 16 vCPUs (AMD EPYC, Intel Xeon).", "relaxation of the lowest candidates by B3LYP-D4 in C-PCM water, in PySCF, 9 runs (2 to 15 atoms): 12 to 165 s each on 4 vCPUs (AMD EPYC, Intel Xeon).", "vibrations by B3LYP-D4 in C-PCM water, in PySCF, 5 runs (2 to 15 atoms): 7 to 311 s each on 4 vCPUs (AMD EPYC).", "search by a learned potential (OrbMol-v2) plus a model of solvation, 3 runs (2 to 7 atoms): 11 to 138 s each on 4 vCPUs (AMD EPYC)."]}